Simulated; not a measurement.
{"material": "Ti₅Si₃ on N-terminated diamond(111)", "family": "contacts to diamond", "design": {"semiconductor": "diamond", "face": "(111)", "contact": "Ti5Si3", "termination": "N"}, "name": "Ti₅Si₃ on N-terminated diamond(111)", "semiconductor": "diamond", "semiconductor_face": "(111)", "contact": "Ti5Si3", "contact_structure": "Mn₅Si₃ type", "contact_space_group": "P6_3/mcm", "spin": "none, so any magnetic order is left out", "terminating_element": "N", "segregated_element": null, "method": "Periodic cells of alternating semiconductor and contact, each with two interfaces and its own orientation of the contact, which takes the strain. The learned potential PET-MAD chose each cell's endings and arrangement. Our DFT code then relaxed all but the semiconductor's middle in r²SCAN (PAW, 480 eV). A barrier joins r²SCAN's Fermi level to the bulk's HSE06 band edges through the electrostatic potential in that middle, with spin–orbit coupling in the valence edge. It and the interface energy are means of the cell's two interfaces. The interface energy is against the bulk semiconductor and the strained contact, whose strain energy is the learned potential's, at the chemical potentials given, which are in the middle of any range that is left free, and against the pure element for any added atoms. That with no reservoir has each cell at the potentials that favour it least, of those that the two crystals allow. A relaxation has settled once its forces are under 0.12 eV/Å and the next step promises under 0.03 eV, or once they are under 0.35 eV/Å and two steps have gained under 0.03 eV.", "check_against_measurements": {"summary": "This method failed its comparison with measurements on such contacts. Against published hole barriers of 38 contacts on bare or terminated diamond, it was 0.62 eV off (root mean square), and 0.31 eV too high on average. The difference between two contacts or terminations was 0.66 eV off, which ties with the 0.67 eV of predicting none. Compounds and interface energies are unchecked. That comparison came before terminated faces were made to keep their order, and a rerun of most of those cases was no better. The calculated gap is 5.30 eV, against a measured 5.47 (as quoted by Baumann and Nemanich, Journal of Applied Physics 83, 2072, 1998). So these values are this method's, and aren't known to be a real contact's.", "properties": {}}, "notes": ["with one cell, the barrier is that of the arrangement found, and another search could give a different one", "every interface is clean and at 0 K; the search lets the outer 3 to 4 Å of each crystal mix, which for a reactive metal can take up most or all of the contact, as that may be only 11 Å thick", "the search is short and can miss the lowest arrangement, and the barriers have no image lowering or band bending", "the k-mesh is shifted to leave out the zone's centre, so states at a band's very edge aren't sampled; a negative barrier means that the Fermi level lies in the band, and its size is rough", "VASP supplied the band edges' small steps from the k-mesh to the true extrema, and the spin–orbit shift", "each face has one terminating atom for each of its outer atoms, and the search favoured arrangements that keep that layer on it under the contact"], "electron_barrier_eV": 0.55, "hole_barrier_eV": 4.75, "hse06_band_gap_eV": 5.3, "interface_energy_J_per_m2": 5.06, "interface_energy_with_no_reservoir_J_per_m2": 5.27, "values_are": "means over the cells", "cells_without_a_result": 0, "barrier_standard_error_eV": 0.17, "barrier_standard_error_is": "from the 0.17 eV by which such a contact's cells usually scatter", "chemical_potentials_against_the_elements_eV": {"C": 0.0, "Ti": -0.65, "Si": -1.08}, "cells": [{"contact_face": "(0001)", "contact_strains_percent": [1.5, 1.5], "area_angstrom2": 49.4, "formula": "C144N18Si18Ti32", "electron_barrier_eV": 0.55, "hole_barrier_eV": 4.75, "interface_energy_J_per_m2": 5.06, "k_mesh": [4, 4, 1], "largest_force_eV_per_angstrom": 0.155, "relaxation_settled": true, "thickest_mixed_layer_angstrom": 0.0, "contact_atoms": 50, "contact_atoms_over_3.6_angstrom_from_the_semiconductors": 46, "structure_from_the_learned_potential": {"lattice_angstrom": [[7.553, 0.0, 0.0], [-3.777, 6.541, 0.0], [-3.788, 0.708, 36.431]], "species": ["Ti", "Ti", "Ti", "Ti", "Ti", "Si", "Si", "Si", "Ti", "Ti", "N", "N", "N", "N", "N", "N", "N", "N", "N", "C", "C", "C", "C", "C", "C", "C", "C", "C", "C", "C", "C", "C", "C", "C", "C", "C", "C", "C", "C", "C", "C", "C", "C", "C", "C", "C", "C", "C", "C", "C", "C", "C", "C", "C", "C", "C", "C", "C", "C", "C", "C", "C", "C", "C", "C", "C", "C", "C", "C", "C", "C", "C", "C", "C", "C", "C", "C", "C", "C", "C", "C", "C", "C", "C", "C", "C", "C", "C", "C", "C", "C", "C", "C", "C", "C", "C", "C", "C", "C", "C", "C", "C", "C", "C", "C", "C", "C", "C", "C", "C", "C", "C", "C", "C", "C", "C", "C", "C", "C", "C", "C", "C", "C", "C", "C", "C", "C", "C", "C", "C", "C", "C", "C", "C", "C", "C", "C", "C", "C", "C", "C", "C", "C", "C", "C", "C", "C", "C", "C", "C", "C", "C", "C", "C", "C", "C", "C", "C", "C", "C", "C", "C", "C", "N", "N", "N", "N", "N", "N", "N", "N", "N", "Ti", "Ti", "Si", "Si", "Si", "Ti", "Ti", "Ti", "Ti", "Ti", "Si", "Si", "Si", "Ti", "Ti", "Ti", "Ti", "Ti", "Si", "Si", "Ti", "Si", "Ti", "Ti", "Ti", "Ti", "Si", "Si", "Si", "Ti", "Ti", "Ti", "Ti", "Ti", "Si", "Si", "Ti", "Si", "Ti", "Ti"], "cartesian_positions_angstrom": [[0.014, 1.459, -13.069], [0.015, 5.819, -13.066], [-2.818, 5.275, -11.973], [1.906, 3.638, -11.976], [4.737, 2.004, -11.97], [2.293, 6.235, -11.779], [2.292, 1.047, -11.78], [-0.766, 3.638, -11.779], [0.01, 5.822, -10.468], [0.014, 1.457, -10.459], [5.038, 2.901, -8.475], [-1.232, 5.103, -8.486], [3.784, 0.701, -8.472], [1.234, 5.097, -8.486], [0.005, 2.878, -8.473], [6.326, 0.741, -8.465], [3.788, 5.086, -8.479], [1.237, 0.742, -8.47], [2.52, 2.913, -8.475], [2.534, 5.809, -7.972], [-1.263, 3.624, -7.972], [2.513, 1.464, -7.97], [1.268, 3.629, -7.96], [3.785, 3.636, -7.96], [5.046, 1.465, -7.964], [-2.524, 5.815, -7.963], [0.004, 5.815, -7.9], [0.008, 1.454, -7.885], [3.783, 3.633, -6.434], [1.258, 3.634, -6.426], [2.517, 5.817, -6.431], [2.52, 1.447, -6.427], [5.036, 1.453, -6.427], [-1.254, 3.636, -6.429], [-2.512, 5.816, -6.425], [0.001, 5.816, -6.401], [-0.0, 1.453, -6.392], [3.778, 2.183, -5.916], [5.034, 4.362, -5.914], [2.523, 4.357, -5.92], [2.516, -0.003, -5.904], [0.004, 4.361, -5.904], [5.039, 0.002, -5.905], [1.262, 2.18, -5.907], [6.295, 2.179, -5.901], [7.554, -0.004, -5.901], [3.777, 2.184, -4.37], [5.032, 4.363, -4.368], [2.518, 0.0, -4.367], [2.515, 4.363, -4.37], [-0.004, 4.36, -4.368], [5.036, 0.001, -4.366], [1.26, 2.18, -4.367], [3.776, 6.54, -4.362], [-1.259, 2.182, -4.365], [5.038, 2.906, -3.859], [3.773, 5.091, -3.86], [6.295, 0.727, -3.856], [0.0, 2.907, -3.854], [-1.261, 5.087, -3.855], [1.257, 0.725, -3.857], [2.515, 2.907, -3.864], [1.256, 5.087, -3.856], [3.776, 0.731, -3.861], [5.036, 2.907, -2.313], [3.777, 5.088, -2.313], [6.294, 0.727, -2.313], [0.0, 2.907, -2.313], [-1.259, 5.088, -2.313], [1.259, 0.727, -2.313], [2.518, 2.907, -2.313], [1.259, 5.088, -2.313], [3.777, 0.727, -2.313], [-1.259, 3.634, -1.799], [-2.518, 5.814, -1.799], [0.0, 1.454, -1.799], [1.259, 3.634, -1.799], [0.0, 5.814, -1.799], [2.518, 1.454, -1.799], [3.777, 3.634, -1.799], [2.518, 5.814, -1.799], [5.036, 1.454, -1.799], [-1.259, 3.634, -0.257], [-2.518, 5.814, -0.257], [0.0, 1.454, -0.257], [1.259, 3.634, -0.257], [0.0, 5.814, -0.257], [2.518, 1.454, -0.257], [3.777, 3.634, -0.257], [2.518, 5.814, -0.257], [5.036, 1.454, -0.257], [0.0, 4.361, 0.257], [-1.259, 6.541, 0.257], [1.259, 2.18, 0.257], [2.518, 4.361, 0.257], [1.259, 6.541, 0.257], [3.777, 2.18, 0.257], [5.036, 4.361, 0.257], [0.0, 0.0, 0.257], [-1.259, 2.18, 0.257], [0.0, 4.361, 1.799], [-1.259, 6.541, 1.799], [1.259, 2.18, 1.799], [2.518, 4.361, 1.799], [1.259, 6.541, 1.799], [3.777, 2.18, 1.799], [5.036, 4.361, 1.799], [0.0, 0.0, 1.799], [-1.259, 2.18, 1.799], [1.259, 5.088, 2.313], [3.777, 0.727, 2.313], [2.518, 2.907, 2.313], [3.777, 5.088, 2.313], [6.294, 0.727, 2.313], [5.036, 2.907, 2.313], [-1.259, 5.088, 2.313], [1.259, 0.727, 2.313], [0.0, 2.907, 2.313], [1.26, 5.09, 3.851], [3.776, 0.728, 3.859], [2.522, 2.901, 3.855], [3.777, 5.087, 3.854], [6.296, 0.724, 3.852], [5.035, 2.907, 3.861], [-1.259, 5.082, 3.864], [1.255, 0.724, 3.862], [-0.005, 2.901, 3.858], [-0.004, 1.453, 4.362], [5.04, 1.449, 4.363], [1.26, 3.635, 4.366], [-2.517, 5.81, 4.368], [-1.258, 3.629, 4.37], [2.515, 5.811, 4.364], [2.514, 1.45, 4.367], [0.004, 5.814, 4.373], [3.774, 3.637, 4.364], [0.002, 1.453, 5.898], [5.043, 1.442, 5.906], [-2.511, 5.807, 5.908], [2.512, 5.808, 5.902], [2.515, 1.444, 5.905], [3.777, 3.634, 5.903], [-1.26, 3.623, 5.918], [1.265, 3.629, 5.917], [0.001, 5.813, 5.925], [3.777, 6.535, 6.393], [3.779, 2.176, 6.393], [2.514, -0.002, 6.427], [1.262, 2.174, 6.429], [6.295, 2.169, 6.431], [0.002, 4.353, 6.433], [5.033, 4.354, 6.428], [2.526, 4.356, 6.43], [5.038, -0.002, 6.437], [3.778, 6.534, 7.89], [3.775, 2.18, 7.897], [-1.264, 6.524, 7.962], [0.001, 4.356, 7.963], [-1.243, 2.173, 7.967], [1.246, 2.175, 7.969], [-2.512, 4.374, 7.968], [2.518, 4.372, 7.965], [1.263, 6.523, 7.975], [1.234, 0.706, 8.465], [3.774, 5.114, 8.482], [6.318, 0.701, 8.475], [-1.254, 5.085, 8.48], [5.017, 2.888, 8.48], [2.536, 2.899, 8.479], [-0.001, 2.904, 8.485], [3.771, 0.75, 8.482], [1.262, 5.074, 8.482], [-3.766, 6.537, 10.473], [3.775, 2.177, 10.475], [5.28, 0.404, 11.781], [4.563, 4.354, 11.784], [1.5, 1.757, 11.787], [-0.936, 2.716, 11.982], [1.89, 4.353, 11.982], [-0.939, 5.984, 11.983], [3.782, 2.172, 13.069], [-3.773, 6.531, 13.074], [2.299, 0.376, 14.399], [2.968, 4.35, 14.402], [6.077, 1.785, 14.401], [0.958, 5.999, 14.35], [0.955, 2.705, 14.353], [-1.897, 4.35, 14.353], [-3.771, 6.532, 15.664], [3.781, 2.17, 15.662], [5.261, 0.373, 16.936], [1.486, 1.784, 16.939], [1.89, 4.348, 16.943], [4.597, 4.35, 16.939], [-0.936, 2.718, 16.944], [-0.938, 5.982, 16.944], [3.78, 2.168, 18.218], [-3.773, 6.53, 18.219], [2.299, 0.372, 19.494], [2.965, 4.349, 19.494], [6.076, 1.785, 19.495], [0.948, 5.982, 19.491], [0.946, 2.717, 19.493], [-1.881, 4.349, 19.493], [-3.772, 6.53, 20.775], [3.78, 2.168, 20.773], [5.261, 0.372, 22.031], [1.485, 1.781, 22.033], [1.908, 4.346, 22.085], [4.596, 4.348, 22.032], [-0.946, 2.7, 22.085], [-0.949, 5.997, 22.086]]}, "structure_relaxed_in_r2scan": {"lattice_angstrom": [[7.553, 0.0, 0.0], [-3.777, 6.541, 0.0], [-3.768, 0.721, 36.854]], "species": ["Ti", "Ti", "Ti", "Ti", "Ti", "Si", "Si", "Si", "Ti", "Ti", "N", "N", "N", "N", "N", "N", "N", "N", "N", "C", "C", "C", "C", "C", "C", "C", "C", "C", "C", "C", "C", "C", "C", "C", "C", "C", "C", "C", "C", "C", "C", "C", "C", "C", "C", "C", "C", "C", "C", "C", "C", "C", "C", "C", "C", "C", "C", "C", "C", "C", "C", "C", "C", "C", "C", "C", "C", "C", "C", "C", "C", "C", "C", "C", "C", "C", "C", "C", "C", "C", "C", "C", "C", "C", "C", "C", "C", "C", "C", "C", "C", "C", "C", "C", "C", "C", "C", "C", "C", "C", "C", "C", "C", "C", "C", "C", "C", "C", "C", "C", "C", "C", "C", "C", "C", "C", "C", "C", "C", "C", "C", "C", "C", "C", "C", "C", "C", "C", "C", "C", "C", "C", "C", "C", "C", "C", "C", "C", "C", "C", "C", "C", "C", "C", "C", "C", "C", "C", "C", "C", "C", "C", "C", "C", "C", "C", "C", "C", "C", "C", "C", "C", "C", "N", "N", "N", "N", "N", "N", "N", "N", "N", "Ti", "Ti", "Si", "Si", "Si", "Ti", "Ti", "Ti", "Ti", "Ti", "Si", "Si", "Si", "Ti", "Ti", "Ti", "Ti", "Ti", "Si", "Si", "Ti", "Si", "Ti", "Ti", "Ti", "Ti", "Si", "Si", "Si", "Ti", "Ti", "Ti", "Ti", "Ti", "Si", "Si", "Ti", "Si", "Ti", "Ti"], "cartesian_positions_angstrom": [[-0.007, 1.458, -13.325], [0.003, 5.815, -13.309], [-2.835, 5.274, -12.258], [1.821, 3.643, -12.259], [4.753, 1.951, -12.255], [2.303, 6.194, -11.973], [2.282, 1.07, -11.974], [-0.832, 3.631, -11.985], [-0.001, 5.806, -10.745], [-0.019, 1.465, -10.764], [5.053, 2.895, -8.464], [-1.229, 5.086, -8.486], [3.794, 0.704, -8.488], [1.266, 5.078, -8.482], [0.013, 2.866, -8.482], [6.332, 0.737, -8.481], [3.795, 5.079, -8.471], [1.247, 0.73, -8.474], [2.534, 2.903, -8.473], [2.528, 5.789, -7.976], [-1.261, 3.61, -7.973], [2.525, 1.466, -7.981], [1.284, 3.632, -7.972], [3.788, 3.628, -7.973], [5.053, 1.466, -7.971], [-2.52, 5.807, -7.976], [0.009, 5.808, -7.945], [-0.003, 1.452, -7.932], [3.783, 3.631, -6.43], [1.262, 3.632, -6.43], [2.521, 5.808, -6.433], [2.524, 1.447, -6.437], [5.043, 1.449, -6.43], [-1.249, 3.627, -6.43], [-2.513, 5.811, -6.433], [0.007, 5.811, -6.416], [0.005, 1.451, -6.409], [3.779, 2.177, -5.921], [5.042, 4.358, -5.919], [2.521, 4.357, -5.917], [2.52, -0.003, -5.917], [0.004, 4.357, -5.909], [5.042, -0.001, -5.912], [1.266, 2.177, -5.913], [6.298, 2.176, -5.908], [7.556, -0.004, -5.913], [3.778, 2.177, -4.374], [5.037, 4.36, -4.372], [2.516, 0.001, -4.373], [2.518, 4.359, -4.37], [0.002, 4.358, -4.365], [5.038, 0.002, -4.368], [1.263, 2.181, -4.37], [3.778, 6.538, -4.37], [-1.26, 2.18, -4.365], [5.034, 2.906, -3.855], [3.777, 5.086, -3.855], [6.297, 0.725, -3.854], [0.001, 2.904, -3.854], [-1.258, 5.088, -3.856], [1.259, 0.727, -3.855], [2.521, 2.905, -3.855], [1.261, 5.089, -3.855], [3.776, 0.725, -3.855], [5.036, 2.907, -2.313], [3.777, 5.088, -2.313], [6.294, 0.727, -2.313], [0.0, 2.907, -2.313], [-1.259, 5.088, -2.313], [1.259, 0.727, -2.313], [2.518, 2.907, -2.313], [1.259, 5.088, -2.313], [3.777, 0.727, -2.313], [-1.259, 3.634, -1.799], [-2.518, 5.814, -1.799], [0.0, 1.454, -1.799], [1.259, 3.634, -1.799], [0.0, 5.814, -1.799], [2.518, 1.454, -1.799], [3.777, 3.634, -1.799], [2.518, 5.814, -1.799], [5.036, 1.454, -1.799], [-1.259, 3.634, -0.257], [-2.518, 5.814, -0.257], [0.0, 1.454, -0.257], [1.259, 3.634, -0.257], [0.0, 5.814, -0.257], [2.518, 1.454, -0.257], [3.777, 3.634, -0.257], [2.518, 5.814, -0.257], [5.036, 1.454, -0.257], [0.0, 4.361, 0.257], [-1.259, 6.541, 0.257], [1.259, 2.18, 0.257], [2.518, 4.361, 0.257], [1.259, 6.541, 0.257], [3.777, 2.18, 0.257], [5.036, 4.361, 0.257], [0.0, 0.0, 0.257], [-1.259, 2.18, 0.257], [0.0, 4.361, 1.799], [-1.259, 6.541, 1.799], [1.259, 2.18, 1.799], [2.518, 4.361, 1.799], [1.259, 6.541, 1.799], [3.777, 2.18, 1.799], [5.036, 4.361, 1.799], [0.0, 0.0, 1.799], [-1.259, 2.18, 1.799], [1.259, 5.088, 2.313], [3.777, 0.727, 2.313], [2.518, 2.907, 2.313], [3.777, 5.088, 2.313], [6.294, 0.727, 2.313], [5.036, 2.907, 2.313], [-1.259, 5.088, 2.313], [1.259, 0.727, 2.313], [0.0, 2.907, 2.313], [1.257, 5.086, 3.854], [3.773, 0.729, 3.855], [2.516, 2.909, 3.855], [3.772, 5.088, 3.854], [6.292, 0.728, 3.855], [5.031, 2.908, 3.856], [-1.262, 5.088, 3.854], [1.255, 0.727, 3.855], [-0.003, 2.91, 3.855], [-0.002, 1.457, 4.369], [5.033, 1.454, 4.367], [1.257, 3.634, 4.372], [-2.52, 5.813, 4.363], [-1.264, 3.635, 4.37], [2.513, 5.815, 4.368], [2.513, 1.455, 4.367], [-0.002, 5.816, 4.366], [3.774, 3.637, 4.37], [-0.004, 1.457, 5.913], [5.032, 1.454, 5.912], [-2.523, 5.814, 5.905], [2.514, 5.816, 5.91], [2.51, 1.452, 5.911], [3.773, 3.64, 5.914], [-1.264, 3.633, 5.917], [1.255, 3.637, 5.918], [-0.007, 5.82, 5.912], [3.774, 6.543, 6.407], [3.77, 2.183, 6.411], [2.507, 0.002, 6.427], [1.255, 2.186, 6.431], [6.287, 2.181, 6.432], [-0.007, 4.366, 6.424], [5.03, 4.364, 6.43], [2.512, 4.363, 6.431], [5.028, 0.002, 6.428], [3.781, 6.539, 7.928], [3.765, 2.186, 7.941], [-1.278, 6.526, 7.968], [-0.012, 4.368, 7.967], [-1.25, 2.186, 7.975], [1.246, 2.203, 7.974], [-2.512, 4.382, 7.972], [2.494, 4.359, 7.971], [1.25, 6.531, 7.973], [1.219, 0.709, 8.483], [3.768, 5.128, 8.482], [6.309, 0.721, 8.474], [-1.276, 5.099, 8.463], [5.006, 2.902, 8.484], [2.506, 2.913, 8.48], [-0.016, 2.919, 8.473], [3.756, 0.748, 8.485], [1.243, 5.094, 8.464], [-3.757, 6.534, 10.719], [3.784, 2.19, 10.699], [5.277, 0.389, 11.938], [4.61, 4.367, 11.945], [1.479, 1.801, 11.934], [-0.935, 2.729, 12.21], [1.955, 4.355, 12.214], [-0.969, 6.042, 12.21], [3.778, 2.184, 13.264], [-3.764, 6.539, 13.282], [2.305, 0.379, 14.623], [2.961, 4.357, 14.624], [6.073, 1.787, 14.608], [0.949, 5.99, 14.564], [0.965, 2.7, 14.554], [-1.913, 4.359, 14.558], [-3.768, 6.54, 15.861], [3.784, 2.181, 15.857], [5.268, 0.391, 17.138], [1.486, 1.799, 17.127], [1.906, 4.357, 17.127], [4.603, 4.359, 17.127], [-0.928, 2.74, 17.117], [-0.946, 6.004, 17.128], [3.777, 2.183, 18.403], [-3.763, 6.536, 18.401], [2.304, 0.378, 19.679], [2.964, 4.36, 19.679], [6.076, 1.787, 19.668], [0.942, 5.979, 19.689], [0.96, 2.714, 19.679], [-1.894, 4.362, 19.679], [-3.77, 6.538, 20.948], [3.782, 2.179, 20.946], [5.27, 0.39, 22.196], [1.485, 1.8, 22.184], [1.928, 4.36, 22.25], [4.607, 4.362, 22.183], [-0.937, 2.726, 22.245], [-0.952, 6.02, 22.254]]}}], "notes_on_the_results": {"notes": ["the search could add or remove atoms at the chemical potentials given, as if from a reservoir, and the interface energy includes what that gained; had the two crystals been their only source, with pure elements left over, the same cells would give 5.27 J/m², or less if those elements reacted in turn"]}, "run_times": ["structure search with the learned potential PET-MAD (212 atoms): 1,556 s on 16 vCPUs (AMD EPYC).", "r²SCAN relaxation in our DFT code (212 atoms): 543 s on 16 vCPUs (AMD EPYC).", "r²SCAN single point in our DFT code (212 atoms): 932 s on 16 vCPUs (AMD EPYC)."]}